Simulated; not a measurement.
{"formula": "LiBaBO3", "space_group": "P2_1/c", "property": "lattice thermal conductivity", "of": {"temperature_K": 300}, "method": {"name": "the phonons' Boltzmann equation with three-phonon, four-phonon and isotope scattering, and wave-like tunnelling between branches, on forces from r²SCAN", "program": "The DFT code, and phono3py 4.13, with our own scripts for the force constants, the four-phonon rates and the isotopes' scattering", "known_error": "In our test of r²SCAN near 300 K on 44 crystals that are bonded in three dimensions, it lay typically 13% above single crystals' measured values and 50% above polycrystals', and one in ten was off by a factor of 2. Our first tests had four-phonon rates from the quartic constants alone. With this record's method, on r²SCAN's or r²SCAN+rVV10's forces from the DFT code, 68 crystals' conductivities near 300 K lay a median of 12% above their measured values, and missed them by a factor of 1.3 on average. Most of those have no molecular ion."}, "notes": ["The conductivity is a mean over directions, for the perfect lattice as it is at 0 K, whether or not that survives to this temperature.", "The force constants were fitted to the forces in 70 randomly displaced supercells, with Born charges found by perturbation theory with r²SCAN.", "The strongest bonds set the cubic forces' share, which says little of a loosely held atom.", "The carriers' medians are weighted by the heat that each mode carries, and that of the free path needn't be the product of the other two. These medians follow whichever modes still carry the heat, so more scattering can raise them.", "Branches are counted from the lowest at each wavevector.", "The phonons' mesh has 245 wavevectors, and a listed mode's share of the heat is that of all its equivalent wavevectors together. The modes nearest Γ also stand for the longer waves that the mesh misses, so their shares, and those of the lowest frequencies, depend on the mesh.", "Tunnelling between branches is in the conductivity, and is left out of the shares of the heat and of the medians.", "Wavevectors q are in the reciprocal axes of the conventional cell.", "The remaining notes are on the crystal's structure and ground state.", "The gap in r²SCAN is typically 20 to 30% too narrow, by our tests."], "structure": {"cell": {"a": 6.479, "b": 7.114, "c": 7.414, "beta": 117.75}, "sites": [["Li", "4e", 0.0957, 0.071, 0.1974], ["Ba", "4e", 0.3239, 0.6394, 0.1644], ["B", "4e", 0.2104, 0.1635, 0.9172], ["O", "4e", 0.0136, 0.1624, 0.7277], ["O", "4e", 0.2566, 0.0054, 0.0381], ["O", "4e", 0.354, 0.1818, 0.4758]], "relaxed_in": "r²SCAN", "starting_structure": "a measured one from the Crystallography Open Database"}, "values": {"conductivity_W_per_m_K": 1.9, "conductivity_by_axis_W_per_m_K": {"a": 1.7, "b": 1.8, "c": 1.8}, "principal_conductivities_W_per_m_K": [1.6, 1.8, 2.3], "isotopically_pure_conductivity_W_per_m_K": 1.9, "conductivity_in_100_nm_grains_W_per_m_K": 1.6, "conductivity_by_axis_within_one_100_nm_grain_W_per_m_K": {"a": 1.4, "b": 1.5, "c": 1.6}, "frequency_below_which_heat_is_carried_in_100_nm_grains_cm-1": {"50%": 56, "90%": 158}, "percent_of_heat_by_the_lowest_three_branches_in_100_nm_grains": 73, "lattice_thermal_diffusivity_mm2_per_s": 0.83, "isochoric_heat_capacity_MJ_per_m3_K": 2.27, "heat_carriers": {"median_free_path_nm": 16, "median_speed_km_per_s": 2.4, "median_lifetime_ps": 5.7, "percent_of_heat_capacity_that_carries_half_the_heat": 0.79}, "frequency_below_which_heat_is_carried_cm-1": {"50%": 52, "90%": 138}, "percent_of_heat_by_frequency_cm-1": {"0 to 25": 5, "25 to 50": 43, "50 to 75": 29, "75 to 100": 8, "100 to 125": 3, "125 to 150": 2, "150 to 175": 2, "175 to 200": 1, "200 to 225": 1, "over 225": 5}, "percent_of_heat_by_branch": {"1": 31, "2": 25, "3": 22, "4": 3, "5": 1, "6": 2, "7 to 72": 16}, "modes_that_carry_the_most_heat": [{"branch": 3, "at": "q = (1/7, 0, 0)", "equivalent_wavevectors": 2, "frequency_cm-1": 44, "speed_km_per_s": 5.5, "lifetime_ps": 11, "percent_of_heat": 4.2}, {"branch": 3, "at": "q = (1/7, 1/7, 0)", "equivalent_wavevectors": 4, "frequency_cm-1": 57, "speed_km_per_s": 4.9, "lifetime_ps": 6.4, "percent_of_heat": 3.2}, {"branch": 3, "at": "q = (0, 1/7, 0)", "equivalent_wavevectors": 2, "frequency_cm-1": 36, "speed_km_per_s": 5.1, "lifetime_ps": 12, "percent_of_heat": 3.1}, {"branch": 2, "at": "q = (1/7, 0, −1/5)", "equivalent_wavevectors": 2, "frequency_cm-1": 26, "speed_km_per_s": 3.3, "lifetime_ps": 17, "percent_of_heat": 2.7}, {"branch": 2, "at": "q = (0, 1/7, 0)", "equivalent_wavevectors": 2, "frequency_cm-1": 22, "speed_km_per_s": 3.2, "lifetime_ps": 25, "percent_of_heat": 2.5}, {"branch": 1, "at": "q = (1/7, 0, 0)", "equivalent_wavevectors": 2, "frequency_cm-1": 26, "speed_km_per_s": 3.0, "lifetime_ps": 21, "percent_of_heat": 2.4}, {"branch": 1, "at": "q = (0, 1/7, 1/5)", "equivalent_wavevectors": 4, "frequency_cm-1": 30, "speed_km_per_s": 2.5, "lifetime_ps": 16, "percent_of_heat": 2.2}, {"branch": 3, "at": "q = (0, 1/7, 1/5)", "equivalent_wavevectors": 4, "frequency_cm-1": 64, "speed_km_per_s": 4.4, "lifetime_ps": 4.6, "percent_of_heat": 2.0}], "heat_capacity_weighted_anharmonic_linewidth_percent_of_frequency": 3.3, "cubic_forces_at_classical_thermal_displacements_percent_of_harmonic": 16, "four_phonon_percent_of_heat_carrying_phonons_scattering": 10, "tunnelling_percent_of_conductivity": 15}, "ground_state": {"method": "r²SCAN", "program": "dft", "energy_above_hull_meV_per_atom": 0, "magnetic_order": "none"}, "notes_on_the_results": {"notes": ["The isotopes' scattering is by Tamura's formula, with each atom's density of modes from our own sum over 13,888 wavevectors, in place of phono3py's widths.", "The four-phonon rates are our own sum of the golden rule. Beside the quartic constants, their amplitude has the cubic ones in second order, which cancel much of the quartic term where stiff bonds swing.", "Resonances, which the three-phonon rates already count, are subtracted from the four-phonon ones, and a rate that then falls below zero is set to zero.", "The direction of the lowest principal value lies 23° from a.", "The conductivity would be 10% higher without four-phonon scattering, and unchanged in the relaxation-time approximation.", "Our own correction for the longest sound waves, which phono3py's mesh samples poorly, gives 15% of the conductivity.", "The grains' walls are taken to scatter every phonon. The conductivity in grains includes 0.28 W/(m K) of tunnelling, which was calculated again with the walls' scattering added to the modes' widths. The values by axis within one grain include tunnelling.", "Tunnelling isn't calculated again for the mean values without four-phonon scattering and with one isotope of each element, but is held at 0.28 W/(m K).", "By the fitted force constants, the lowest optical mode at Γ is 79 cm⁻¹, moving the atoms mostly along c, with 98% of its kinetic energy on Ba; and the lowest mode of the waves that double the cell, at q = (0, 1/2, 0), is 55 cm⁻¹, moving the atoms mostly along c, with 80% of its kinetic energy on Ba and 16% on O. A mode can be low because its atoms are heavy, so these shares needn't show which atom is held most loosely.", "A separate calculation of its harmonic spectrum, by frozen waves, found no imaginary mode at its own wavevectors."]}, "run_times": {"this_property": ["Drawing of randomly displaced supercells: 3 s on 4 vCPUs (AMD EPYC).", "r²SCAN single point, 74 runs: from 7 s (72 atoms, 4 k-points) to 35 s (120 atoms, 2×2×2 k-mesh) on 16 vCPUs, summing to 18 min.", "r²SCAN DFPT permittivity and Born charges with their ground state (24 atoms, 36 k-points, further k-points of its own for the field's response): 19 s on 16 vCPUs (AMD EPYC).", "phono3py and our own script, phonon Boltzmann transport with three-phonon scattering and randomly sampled four-phonon processes, after a fit of force constants to given forces (24 atoms, 245 three-phonon q-points): 13 min on 16 vCPUs (AMD EPYC).", "Together these used 8.3 vCPU-hours."]}}